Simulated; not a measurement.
{"formula": "Yb3SbIBr2", "space_group": "P4/mmm", "property": "optical response and colour of a metal", "method": {"name": "r²SCAN+rVV10", "program": "dft", "known_error": "In our tests on 21 metals, its reflectance near 633 nm missed the measured one by 4 percentage points in the median, but by 19 to 28 in copper, TiN and AuAl₂, and in an earlier test by 38 in VN."}, "notes": ["The spectrum is that of independent particles, without local fields or spin–orbit coupling. The free electrons' damping isn't calculated, but taken as 0.1 eV. The transitions between bands are smeared by 0.1 eV, and their lifetimes, which would smooth peaks and dips, are left out.", "A reflectance is a flat surface's at normal incidence, and the colour is that of its mirror reflection in daylight. They and ε are means over polarisations. The film is free-standing and has that mean ε, and the sunlight is AM1.5G. The sphere is far smaller than the wavelength, and a value for a range is a mean over photon energy.", "Correlation, which makes the electrons of a narrow f band heavier, is left out, so the real plasma energies are probably lower. r²SCAN+rVV10 misplaces the f levels of Yb, so the transitions from or to them are unreliable.", "The remaining notes are on the crystal's structure and ground state.", "r²SCAN binds trivalent Yb too weakly, by about 0.6 eV for each Yb atom beyond its usual error, and divalent YbCl₂ by 0.4, in our tests against measurement."], "caution": "Some of these results are doubtful; see the notes after them.", "values": {"unscreened_plasma_energy_of_free_electrons_eV": null, "polarisation_of_plasmon_and_onset": "none, as they are those of the mean ε", "lowest_plasmon_eV": null, "interband_onset_eV": null, "reflectance_percent": {"450 nm": 20, "550 nm": 22, "633 nm": 21, "650 nm": 20}, "permittivity_at_633_nm": {"ε1": 6.3, "ε2": 2.6}, "interband_ε2": {"0.5 eV": 12, "0.75 eV": 6.6, "1 eV": 4.1, "1.25 eV": 2.9, "1.5 eV": 2.1, "2 eV": 2.7, "3 eV": 3.5, "5 eV": 4.2}, "colour_CIELAB": {"L*": 54, "a*": -2, "b*": 3, "C*": 4}, "sunlight_absorbed_by_an_opaque_piece_percent": 79, "daylight_through_a_10_nm_film_percent": 67, "width_of_hyperbolic_range_eV": 0.0, "absorption_of_a_small_sphere_in_water_um2_per_um3": {"400 to 700 nm": 9.4, "700 to 1350 nm": 5.3}, "mean_interband_ε2_from_800_to_2500_nm": 4.9}, "structure": {"cell": {"a": 6.124, "c": 5.974}, "sites": [["Yb", "1a", 0, 0, 0], ["Yb", "2e", 0, 0.5, 0.5], ["Sb", "1b", 0, 0, 0.5], ["I", "1d", 0.5, 0.5, 0.5], ["Br", "2f", 0, 0.5, 0]], "relaxed_in": "r²SCAN+rVV10", "starting_structure": "a calculated one from the Open Quantum Materials Database"}, "ground_state": {"method": "r²SCAN+rVV10", "program": "dft", "energy_above_hull_meV_per_atom": 27, "magnetic_order": "none"}, "notes_on_the_results": {"notes": ["In this method it is a semimetal, whose few free carriers depend on how the Fermi level is smeared. Their plasma energy comes out about 0.4 eV (0.5 across c and 0.3 along c), which is too rough to count as a value, and the plasmon gets none either.", "Up to 8 eV, the mean ε₂ of the transitions between bands has a local peak of 5.0 at 5.3 eV. It is already over 1 at 0.3 eV, the lowest energy that is looked at, so no onset is given.", "Between 0.5 and 5 eV, a small sphere of it in water absorbs with its most prominent peak at 0.91 eV, where its cross-section for each volume is 6.6 μm² per μm³ and ε is 3.1 + 5.0i for the polarisation that absorbs most. By 5 eV that cross-section has risen further, to 28. The sphere's plasmon needs ε₁ near −3.5 and a small ε₂.", "From 7.90 eV to 8 eV, the highest that is looked at, ε₁ is negative for one polarisation and positive for another. But to count as hyperbolic it has to be larger in size than ε₂ in both, and no such range is 0.05 eV wide. Within that stretch it comes nearest at 7.99 eV, where ε is −0.93 + 6.0i across c and 1.1 + 4.5i along c.", "The remaining notes are on the crystal's structure and ground state.", "r²SCAN puts ytterbium's filled 4f states too high, which often closes a gap. In that functional the crystal's electrons nearly fill whole bands, so the real one may well be a semiconductor.", "Spin–orbit coupling takes the ground state's density of states at the Fermi level from 0.10 to 5.33 per eV per atom. So large a change may come from a sharp peak, and is then unreliable."]}, "run_times": {"this_property": ["r²SCAN+rVV10 single point with independent-particle optics (7 atoms, 250 k-points, 136 bands, k·p interpolation between the k-points): 2.1 min on 4 vCPUs (Intel Xeon)."]}}